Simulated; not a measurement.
{"material": "amorphous La₀.₈Hf₀.₂O₁.₆ on GaN", "family": "amorphous insulators on GaN and silicon carbide", "design": {"channel": "GaN", "host": "La", "guest": "Hf", "share": 0.2, "nitrogen": 0}, "what": "one cell of amorphous La₀.₈Hf₀.₂O₁.₆", "formula": "Hf7La28O56", "method": "Quenched from the melt with the learned potential PET-MAD, which also gave the vibrations, and relaxed with its cell in r²SCAN (our DFT code). The gap with vibrations is from one snapshot, so its difference from the gap at rest is noisy. A gap is at Γ. It passes over one filled level for every 20 anions, and up to as many empty ones that are spread over fewer than ten atoms. The optical permittivity is from r²SCAN in VASP.", "check_against_measurements": {"summary": "Barriers for holes were compared with 18 photoemission values from three groups, mostly of simple oxides on GaN. A change of insulator within one group's values was 0.63 eV off, against 1.03 eV for predicting no change, but among the metal oxides alone it was hardly better than predicting no change. Barriers for electrons failed the same check (1.6 eV off, no better than no change), and oxynitrides, the interface's own dipole and the other properties are unchecked.", "properties": {"barrier for holes": {"bar": "missed, with an error in a change of 0.63 eV, where 0.5 was allowed and predicting no change gives 1.03", "least_change_taken_as_resolved": "0.65 eV"}}, "failed": {"barrier for electrons": "an error in a change of 1.63 eV, against a bar of 0.50 and 1.60 for predicting no change"}}, "known_limit": "Against 12 measured cases on GaN and SiC, ten of this method's conduction edges were within about 0.8 eV, as often high as low. MgO's was about 3 eV too low, and that of an oxide of Al and Ti 1.5 eV too high. So a change in the barrier for electrons between insulators was no better than predicting none.", "caveats": ["By our own rule, a cell is partly crystallised if its cations' strongest Bragg peak is over half a perfect crystal's. Glassy ones have 0.15 to 0.4 of it, and some lie between.", "The hybrid's gaps of these glasses can miss those of real films by about 2 eV either way. Silica's is 9.9 eV against a measured 8.9 (Afanas'ev and Stesmans, 2000), and MgO's barriers on GaN are 2.3 eV for holes and 0.1 for electrons, against a measured 1.2 and 2.8 (Supardan and colleagues, 2019)."], "quench_ps": 13.8, "partly_crystallised": true, "density_g_cm3": 6.723, "optical_permittivity_zz": 4.219, "gap_ev": {"r2scan": 3.935, "hse06": 4.943, "dielectric_dependent_pbe0": 5.572, "dielectric_dependent_pbe0_with_vibrations": 5.382}, "cations": {"Hf": {"anions_around": 5.571, "median_bond_angstrom": 2.072}, "La": {"anions_around": 6.786, "median_bond_angstrom": 2.477}}, "largest_force_left_ev_angstrom": 0.044, "structure_from_learned_potential": {"lattice_angstrom": [[11.39, 0.0, 0.0], [0.0, 11.39, 0.0], [0.0, 0.0, 11.39]], "sites_fractional": [["O", 0.051, 0.9718, 0.905], ["Hf", 0.9202, 0.8458, 0.8465], ["O", 0.9465, 0.0825, 0.1186], ["O", 0.2912, 0.1048, 0.8963], ["La", 0.159, 0.0571, 0.0743], ["La", 0.4158, 0.2343, 0.5938], ["O", 0.7995, 0.2524, 0.4395], ["O", 0.5395, 0.3964, 0.2722], ["La", 0.9403, 0.9488, 0.5055], ["O", 0.5933, 0.9431, 0.4035], ["La", 0.4243, 0.5693, 0.3588], ["La", 0.6688, 0.4045, 0.4424], ["O", 0.4664, 0.0441, 0.6486], ["O", 0.9166, 0.7777, 0.0158], ["La", 0.9055, 0.8955, 0.189], ["La", 0.1564, 0.0298, 0.7354], ["O", 0.1801, 0.9412, 0.5088], ["Hf", 0.0789, 0.6863, 0.0152], ["O", 0.0405, 0.1947, 0.7582], ["O", 0.3162, 0.3665, 0.97], ["O", 0.2237, 0.1787, 0.2232], ["O", 0.9069, 0.7953, 0.3699], ["Hf", 0.6591, 0.3674, 0.1411], ["O", 0.0488, 0.6961, 0.1934], ["O", 0.7793, 0.0596, 0.5681], ["La", 0.9286, 0.5626, 0.3062], ["Hf", 0.6909, 0.0941, 0.4117], ["O", 0.7894, 0.5746, 0.4529], ["O", 0.775, 0.217, 0.7763], ["La", 0.4422, 0.1967, 0.2703], ["O", 0.0107, 0.8771, 0.6915], ["La", 0.1787, 0.3759, 0.1504], ["La", 0.6547, 0.0736, 0.0632], ["O", 0.2714, 0.5812, 0.8172], ["La", 0.1517, 0.7693, 0.358], ["O", 0.5782, 0.5889, 0.804], ["O", 0.65, 0.5037, 0.0334], ["La", 0.9164, 0.2223, 0.2769], ["O", 0.7565, 0.2693, 0.0219], ["O", 0.5589, 0.206, 0.4534], ["O", 0.088, 0.2519, 0.0099], ["O", 0.2712, 0.3631, 0.6763], ["La", 0.6833, 0.3949, 0.84], ["La", 0.6597, 0.0439, 0.7352], ["O", 0.2946, 0.8647, 0.7357], ["O", 0.0438, 0.6127, 0.4783], ["O", 0.6619, 0.1716, 0.243], ["O", 0.8398, 0.0302, 0.3362], ["O", 0.7736, 0.7878, 0.6077], ["La", 0.3614, 0.5879, 0.007], ["O", 0.6951, 0.8766, 0.141], ["La", 0.1469, 0.3836, 0.8363], ["La", 0.8937, 0.5952, 0.6306], ["O", 0.536, 0.7141, 0.5731], ["O", 0.4808, 0.4305, 0.5204], ["O", 0.2798, 0.5973, 0.5422], ["O", 0.5753, 0.6763, 0.2843], ["O", 0.5379, 0.0873, 0.8963], ["O", 0.0483, 0.3955, 0.3158], ["Hf", 0.1934, 0.0835, 0.3848], ["La", 0.683, 0.7103, 0.0121], ["O", 0.2333, 0.7635, 0.0114], ["O", 0.116, 0.9597, 0.2683], ["La", 0.1617, 0.4252, 0.5055], ["La", 0.7003, 0.7623, 0.4172], ["Hf", 0.4226, 0.2293, 0.9257], ["La", 0.1736, 0.7122, 0.6944], ["O", 0.499, 0.316, 0.7916], ["La", 0.4788, 0.8614, 0.2252], ["O", 0.7947, 0.4066, 0.2474], ["O", 0.3076, 0.5301, 0.1969], ["O", 0.8018, 0.9762, 0.8813], ["La", 0.418, 0.5246, 0.6842], ["O", 0.5787, 0.8567, 0.809], ["O", 0.0328, 0.6919, 0.8377], ["La", 0.9169, 0.1583, 0.9265], ["O", 0.4461, 0.0232, 0.1105], ["O", 0.3641, 0.0259, 0.3709], ["O", 0.0257, 0.4348, 0.6594], ["O", 0.7899, 0.7108, 0.8248], ["O", 0.2732, 0.2391, 0.4477], ["Hf", 0.642, 0.7299, 0.7167], ["O", 0.7688, 0.435, 0.6556], ["La", 0.8982, 0.2595, 0.62], ["O", 0.4855, 0.7563, 0.0315], ["O", 0.3487, 0.7682, 0.3538], ["La", 0.4073, 0.9128, 0.9074], ["O", 0.1129, 0.5176, 0.0122], ["O", 0.519, 0.2604, 0.0688], ["La", 0.4053, 0.8954, 0.5324], ["O", 0.0353, 0.1417, 0.4581]]}, "structure_after_r2scan": {"lattice_angstrom": [[11.756, -0.258, -0.092], [-0.258, 11.069, -0.232], [-0.092, -0.232, 11.466]], "sites_fractional": [["O", 0.0474, 0.9732, 0.8988], ["Hf", 0.9212, 0.8417, 0.8436], ["O", 0.9535, 0.0781, 0.1219], ["O", 0.2954, 0.0931, 0.8969], ["La", 0.1599, 0.0406, 0.0707], ["La", 0.4135, 0.2233, 0.5728], ["O", 0.8015, 0.2631, 0.4403], ["O", 0.5445, 0.3969, 0.2699], ["La", 0.9439, 0.963, 0.5059], ["O", 0.5858, 0.9446, 0.3968], ["La", 0.4205, 0.5633, 0.3761], ["La", 0.6686, 0.4119, 0.4455], ["O", 0.484, 0.0434, 0.6453], ["O", 0.9164, 0.7736, 0.0099], ["La", 0.9011, 0.8914, 0.1888], ["La", 0.1535, 0.0278, 0.7354], ["O", 0.1623, 0.9532, 0.5047], ["Hf", 0.0773, 0.6903, 0.0142], ["O", 0.032, 0.1871, 0.754], ["O", 0.325, 0.3654, 0.9622], ["O", 0.2385, 0.1722, 0.2131], ["O", 0.9117, 0.7997, 0.3741], ["Hf", 0.6643, 0.373, 0.1422], ["O", 0.0409, 0.6973, 0.1901], ["O", 0.7771, 0.0714, 0.5672], ["La", 0.9294, 0.5718, 0.3195], ["Hf", 0.6908, 0.0984, 0.4123], ["O", 0.7911, 0.59, 0.4685], ["O", 0.7763, 0.2169, 0.7891], ["La", 0.4492, 0.1959, 0.2642], ["O", 0.0013, 0.8647, 0.6848], ["La", 0.1769, 0.371, 0.1573], ["La", 0.6536, 0.0697, 0.0622], ["O", 0.2711, 0.5842, 0.8162], ["La", 0.1529, 0.7793, 0.3536], ["O", 0.5808, 0.5787, 0.8003], ["O", 0.672, 0.5061, 0.0306], ["La", 0.8993, 0.2306, 0.2678], ["O", 0.7734, 0.2617, 0.0503], ["O", 0.5658, 0.2111, 0.4507], ["O", 0.0944, 0.2492, 0.0039], ["O", 0.2654, 0.3358, 0.6764], ["La", 0.6806, 0.3949, 0.8376], ["La", 0.6653, 0.0319, 0.7336], ["O", 0.2914, 0.8649, 0.7242], ["O", 0.05, 0.6187, 0.4877], ["O", 0.6645, 0.1725, 0.2446], ["O", 0.8322, 0.0276, 0.3373], ["O", 0.7483, 0.8269, 0.616], ["La", 0.3451, 0.5829, 0.0142], ["O", 0.6952, 0.8671, 0.1359], ["La", 0.1492, 0.3747, 0.8357], ["La", 0.8994, 0.5994, 0.6412], ["O", 0.5309, 0.706, 0.5681], ["O", 0.4857, 0.4287, 0.5268], ["O", 0.2822, 0.581, 0.5487], ["O", 0.5711, 0.6743, 0.3029], ["O", 0.5347, 0.0774, 0.8958], ["O", 0.0412, 0.3978, 0.3058], ["Hf", 0.1911, 0.0998, 0.3802], ["La", 0.6775, 0.713, 0.9888], ["O", 0.2196, 0.7913, 0.0209], ["O", 0.1193, 0.9631, 0.2655], ["La", 0.1496, 0.4106, 0.5047], ["La", 0.7027, 0.7739, 0.4218], ["Hf", 0.427, 0.226, 0.918], ["La", 0.1705, 0.6981, 0.6871], ["O", 0.4987, 0.3079, 0.7837], ["La", 0.4856, 0.843, 0.2203], ["O", 0.7899, 0.4218, 0.2575], ["O", 0.3093, 0.5275, 0.2044], ["O", 0.8035, 0.9671, 0.8846], ["La", 0.4115, 0.5075, 0.6944], ["O", 0.5778, 0.8403, 0.8116], ["O", 0.0335, 0.6885, 0.8371], ["La", 0.9192, 0.1555, 0.9316], ["O", 0.4604, 0.0211, 0.1267], ["O", 0.3557, 0.0584, 0.4141], ["O", 0.0264, 0.4406, 0.6697], ["O", 0.7926, 0.7004, 0.8039], ["O", 0.2721, 0.2754, 0.4215], ["Hf", 0.6384, 0.7215, 0.7054], ["O", 0.7708, 0.4347, 0.6603], ["La", 0.8895, 0.2629, 0.6275], ["O", 0.4805, 0.7473, 0.0251], ["O", 0.346, 0.7734, 0.3556], ["La", 0.4055, 0.9042, 0.8992], ["O", 0.1309, 0.5235, 0.0127], ["O", 0.5309, 0.2654, 0.0556], ["La", 0.4057, 0.8916, 0.5337], ["O", 0.0442, 0.1634, 0.4516]]}, "run_times": ["r²SCAN and HSE06 on the channel's crystal in our DFT code (4 atoms): 11 s on 16 vCPUs (Intel Xeon).", "melt, quench and vibrations of the glass with PET-MAD, 6 runs (91 atoms): 1,328 to 1,493 s each on 4 vCPUs (AMD EPYC).", "r²SCAN relaxation of the glass in our DFT code, 6 runs (91 atoms): 168 to 348 s each on 16 vCPUs (AMD EPYC, Intel Xeon).", "levels of the glass in our DFT code, once with HSE06 and twice with dielectric-dependent PBE0, 6 runs (91 atoms): 283 to 843 s each on 16 vCPUs (AMD EPYC, Intel Xeon).", "melt and quench of the insulator on the channel with PET-MAD, 10 runs (268 atoms): 1,113 to 5,757 s each on 16 vCPUs (AMD EPYC).", "r²SCAN relaxation of the stack in our DFT code, 10 runs (358 atoms): 402 to 1,560 s each on 16 vCPUs (Intel Xeon)."]}